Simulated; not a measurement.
{"formula": "Cs2MnO4", "space_group": "Pnma", "property": "a calculation that gave no result", "of": {"calculation": "magnetocrystalline anisotropy", "settings": {"functional": "r2SCAN", "self-consistent": false}}, "method": {"name": "magnetocrystalline anisotropy, for the crystal as relaxed in r²SCAN+U (U = 1.7 eV on Mn)", "program": "dft"}, "notes": ["The remaining notes are on the crystal's structure and ground state.", "In our tests on oxides, the gap in r²SCAN with a U missed measured ones by 0.5 eV on average, and was about as often too wide as too narrow.", "r²SCAN+U can choose the wrong magnetic order, or give one to a crystal that really has none."], "caution": "The crystal's structure or ground state is in some doubt; see the notes after the results.", "structure": {"cell": {"a": 8.421, "b": 6.307, "c": 11.141}, "sites": [["Cs", "4c", 0.0143, 0.25, 0.1939], ["Cs", "4c", 0.3321, 0.25, 0.9099], ["Mn", "4c", 0.2641, 0.25, 0.5804], ["O", "4c", 0.2075, 0.25, 0.439], ["O", "4c", 0.4583, 0.25, 0.5849], ["O", "8d", 0.1929, 0.0387, 0.6475]], "relaxed_in": "r²SCAN+U (U = 1.7 eV on Mn)", "starting_structure": "a measured one from the Crystallography Open Database"}, "ground_state": {"method": "r²SCAN+U", "program": "dft", "energy_above_hull_meV_per_atom": 0, "magnetic_order": "ferromagnetic", "kind_of_order_is_decided_in_this_method": false}, "notes_on_the_results": {"notes": ["The anisotropy is not settled, since the spins' response to spin–orbit coupling comes out unstable. An unstable response may be the method's fault, or the calculated collinear order may be no minimum.", "The remaining notes are on the crystal's structure and ground state.", "The magnetic order is undecided, since the lowest states are too close to rank with confidence.", "The gap depends on the order: in r²SCAN+U and on the same k-points, another state, with opposed spins and no net moment, has a gap that is 0.20 eV wider."]}, "run_times": {"this_calculation": ["r²SCAN single point with force-theorem magnetic anisotropy, stopped by an error, 3 runs (28 atoms, 32 k-points, spin-polarised): 1.9 to 3.7 min each on 16 vCPUs (AMD EPYC), summing to 8.8 min."]}}